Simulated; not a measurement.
{"material": "amorphous Sn₇₂Al₂₈ oxide", "nominal_atomic_percent": {"Al": 9.79, "O": 65.03, "Sn": 25.17}, "how_its_cells_were_made": "The learned potential PET-MAD-S 1.6 cooled 6 melts of about 102 atoms (starting temperature 3300 to 3900 K) at 73 to 86 K/ps, with its pressure corrected to DFT's, to 45% of their starting temperature, and then to 300 K in a few ps. VASP, in r²SCAN+rVV10 without spin, then relaxed each glass's atoms and volume at 0 K. Springs kept the hot anions from pairing. So fast a quench leaves more disorder than a real glass has, and the composition may really crystallise or unmix.", "cell": "Number 2 of 6. One cell's values scatter about the glass's.", "atoms_in_the_cell": {"Al": 10, "O": 65, "Sn": 25}, "structure": {"method": "A learned potential's quench, last relaxed in r²SCAN+rVV10 by our DFT code.", "cubic_cell_side_angstrom": 10.69, "positions_angstrom": {"Al": [[2.4, 10.24, 9.62], [5.54, 1.11, 1.54], [9.36, 7.74, 1.88], [4.93, 4.65, 9.26], [3.86, 4.39, 4.6], [7.21, 2.7, 10.37], [7.11, 5.27, 0.61], [9.68, 3.05, 8.3], [10.2, 2.2, 0.18], [9.66, 5.4, 3.78]], "O": [[5.43, 1.75, 7.77], [10.54, 1.55, 9.23], [9.73, 3.77, 10.05], [2.87, 4.26, 2.89], [2.47, 6.62, 7.63], [9.22, 9.46, 9.47], [10.46, 3.86, 4.27], [7.25, 2.11, 5.46], [1.38, 9.9, 8.18], [0.58, 3.82, 7.61], [4.16, 2.71, 5.22], [0.02, 8.45, 3.03], [6.86, 8.29, 10.17], [3.35, 3.76, 8.67], [3.0, 6.94, 3.5], [9.36, 1.33, 3.78], [8.2, 9.6, 4.65], [8.62, 6.98, 3.35], [1.65, 2.17, 3.94], [3.32, 9.35, 2.11], [7.16, 6.31, 5.73], [6.58, 4.39, 9.86], [10.61, 10.25, 5.93], [8.69, 4.19, 7.15], [8.37, 9.23, 1.8], [1.15, 8.09, 5.62], [2.23, 4.6, 5.47], [5.96, 10.1, 1.28], [5.07, 10.52, 4.01], [1.41, 10.01, 0.29], [5.54, 1.96, 0.02], [1.87, 1.6, 6.56], [1.45, 2.53, 0.77], [3.97, 9.34, 9.49], [3.11, 1.18, 9.36], [5.19, 4.95, 3.38], [8.05, 4.56, 3.69], [7.4, 3.63, 1.29], [10.08, 6.26, 5.3], [2.45, 10.3, 4.35], [9.92, 1.94, 6.74], [9.97, 2.74, 1.83], [7.96, 2.4, 8.73], [4.14, 4.36, 0.29], [8.53, 6.3, 0.77], [5.77, 6.35, 1.19], [5.9, 8.04, 3.52], [3.93, 1.66, 2.02], [7.5, 6.67, 8.23], [10.4, 6.12, 8.72], [3.62, 8.4, 5.83], [8.41, 1.34, 0.35], [4.82, 6.43, 9.01], [5.94, 8.64, 7.29], [1.54, 5.16, 10.53], [9.24, 8.11, 6.88], [6.76, 10.54, 9.12], [4.44, 5.86, 5.64], [3.74, 0.1, 6.86], [8.34, 10.56, 7.25], [5.59, 4.44, 7.5], [3.24, 7.18, 0.68], [6.81, 1.28, 2.75], [10.69, 5.31, 2.24], [0.05, 7.56, 0.71]], "Sn": [[6.75, 6.18, 3.82], [2.52, 6.64, 5.65], [3.88, 5.67, 1.89], [3.36, 2.53, 0.15], [5.71, 6.51, 7.12], [8.75, 0.75, 5.51], [0.77, 3.03, 5.73], [9.95, 8.39, 4.96], [10.31, 5.62, 0.1], [3.55, 2.19, 7.34], [5.15, 10.35, 8.12], [3.46, 1.26, 3.95], [1.62, 5.2, 8.58], [7.75, 10.12, 0.11], [3.96, 8.78, 3.88], [10.19, 10.69, 8.07], [6.89, 9.85, 3.16], [1.6, 8.53, 1.57], [8.25, 2.69, 2.89], [0.98, 3.5, 2.57], [9.1, 6.1, 7.11], [6.96, 3.04, 7.15], [7.77, 8.72, 8.2], [4.97, 7.82, 10.5], [2.01, 9.85, 6.23]]}}, "density": {"method": "The volume that VASP's r²SCAN+rVV10 gave after the learned potential's quench.", "known_error": "It was 4% from the measured density (root mean square) in 45 oxide glasses and dense films.", "g_per_cm3": 5.81}, "thermal_conductivity": {"method": "Calculated by the harmonic theory of Allen and Feldman, in r²SCAN+rVV10 without spin, by our plane-wave PAW DFT code. That relaxed the cell's atoms again at its volume, to 0.003 eV/Å, and found its force constants by perturbation theory, at 500 eV and Γ. They were interpolated to 4×4×4 wavevectors, with the long-ranged forces of the Born charges. A mode's diffusivity sums its couplings to the others by the heat flux, and we gave that sum's delta function a Gaussian's standard deviation of 1.3 meV, which is four spacings of the lower half of the modes. The modes have Bose–Einstein statistics, and the structure is frozen at every temperature. Anharmonicity, the long free paths of sound waves, any electrons' heat and a film's interfaces are left out.", "known_error": "It usually reads low, and it failed its check on films. For about 55 bulk oxide glasses at room temperature, it gave a median 0.8 of the measured value, and 0.65 to 1.1 for eight in ten. About a quarter of those were measured as diffusivities, which we multiplied by our own heat capacities. For 19 oxide and nitride films the median was 0.8 too, but that range was 0.5 to 1.6, and it predicted the changes between one laboratory's films no better than assuming none. In–Zn and In–Ga–Zn oxides read 0.45 to 0.75, and no oxide of Hf or Zr could be checked. Other temperatures are nearly unchecked, and the cold values can be much lower still, as Si₃N₄'s was at 100 K.", "at_300_k_w_per_m_k": 0.796, "along_x_y_and_z_at_300_k_w_per_m_k": [0.79, 0.804, 0.795], "by_temperature_w_per_m_k": {"100 K": 0.393, "150 K": 0.544, "200 K": 0.656, "250 K": 0.737, "300 K": 0.796, "400 K": 0.871, "500 K": 0.913, "600 K": 0.938}}, "dielectric_response": {"method": "Perturbation theory in r²SCAN+rVV10 by our DFT code, on a shifted 2×2×2 mesh, with the ions' part from the harmonic modes at Γ. One soft mode can dominate that part in a cell.", "known_error": "These weren't themselves checked against measurements. In 356 oxide cells both constants were a median 2% above those of a method in VASP, whose static constant erred by about 25% against measured oxides. That one was 1.6 to 1.8 times too high for five of nine films with much La or Zr, and only 0.4 to 0.6 of the four highest measured constants, those of Nb₂O₅, SrTa₂O₆, LaLuO₃ and a bismuth borate.", "electronic_dielectric_constant": 3.93, "static_dielectric_constant": 12.5, "mean_born_charges_e": {"Al": 2.93, "O": -2.01, "Sn": 4.06}}, "run_times": ["r²SCAN+rVV10 relaxation, perturbation theory with a field and Allen–Feldman sums in our DFT code (100 atoms): 499 s on 16 vCPUs (AMD EPYC)."]}